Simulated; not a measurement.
{"formula": "ScNi2Sn", "space_group": "P6_3/mmc", "property": "Bader charges", "method": {"name": "r²SCAN, with Bader's analysis of the density", "program": "our DFT code", "known_error": "In our tests on over 100 crystals, our DFT code's and VASP's mean charges of an element differed by 0.01 e in the median, and by about 0.3 e at most, in perchlorates, where our DFT code's match a calculation with all the electrons."}, "notes": ["A Bader charge is not an oxidation state: in a salt it's usually smaller, and in an alloy it also counts how the atoms share the space.", "Our own script averages the atoms' charges, and gives any maximum of the density on a bond between two like atoms of a non-metal or metalloid to those atoms.", "Electrons between the atoms, as in an electride, count as an atom's unless the density has a maximum there.", "The values leave out spin–orbit coupling."], "caution": "The crystal's structure or ground state is in some doubt; see the notes after the results.", "values": {"mean_charges_e": {"Sc": 1.59, "Ni": -0.77, "Sn": -0.05}, "mean_basin_volumes_Å3": {"Sc": 10.8, "Ni": 15.8, "Sn": 20.6}}, "structure": {"cell": {"a": 4.235, "c": 8.125}, "sites": [["Sc", "2c", "1/3", "2/3", 0.25], ["Ni", "4f", "1/3", "2/3", 0.5889], ["Sn", "2a", 0, 0, 0]], "relaxed_in": "r²SCAN", "starting_structure": "a calculated one from the Open Quantum Materials Database"}, "ground_state": {"method": "r²SCAN", "program": "our DFT code", "energy_above_hull_meV_per_atom": 16, "magnetic_order": "none"}, "notes_on_the_results": {"notes": ["The remaining notes are on the crystal's structure and ground state.", "Another structure of this formula, a measured one (COD 1522180) in space group Fm-3m, lies 11 meV per atom below the crystal."]}, "run_times": {"this_property": ["Our DFT code, r²SCAN single point with Bader charges (8 atoms, 864 k-points): 27 s on 4 vCPUs (AMD EPYC)."]}}